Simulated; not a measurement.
{"formula": "Sc2Rh3O8", "space_group": "C2/m", "property": "relaxed structure and formation energy", "method": {"name": "r²SCAN", "program": "dft", "known_error": "On oxides and halides in our tests, it missed measured formation enthalpies by 0.07 eV per atom and volumes by 1% on average. Its competing phases and elements may have used any of our builds. Put on one zero, their energies agreed within 0.13 meV per atom in nine of ten, but about one magnetic run in fifty ended in another state."}, "notes": ["A learned potential took the relaxation's first steps, and DFT finished it. No distortion of lower symmetry was looked for, except any that an order of spins or orbitals brings, so the crystal may be unstable against one.", "The hull is built from a list of measured and predicted phases of these elements, in the same method. Most of those were relaxed by a learned potential and then loosely by DFT, which in a few left the potential's cell as it was.", "In our tests the cohesive energies of 22 transition metals missed by 0.4 eV per atom on average, and a compound carries its elements' errors in proportion.", "The states at the Fermi level are averaged over about 0.1 eV.", "A label such as Rh1 counts that element's sites, in the structure's order.", "The formation energy is relative to hcp Sc (ferromagnetic in r²SCAN, unlike the real metal; the moments lower that metal by about 40 meV per Sc atom), fcc Rh and O₂ molecules.", "Our list of phases has no other structure of this formula, so none was compared.", "Without a U, r²SCAN can turn an insulating oxide or halide with moments into a metal.", "r²SCAN can give a metal moments that are too large, or that the real one lacks, and can choose the wrong order."], "values": {"formation_energy_eV_per_atom": -1.975, "energy_above_hull_meV_per_atom": 73, "cohesive_energy_eV_per_atom": 5.6, "band_gap_eV": 0.0, "states_at_fermi_level_per_eV_per_atom": 0.31, "unenhanced_sommerfeld_coefficient_mJ_per_K2_per_mol_of_atoms": 0.72, "density_g_per_cm3": 5.89, "volume_Å3_per_atom": 11.43, "magnetic_order": "ferromagnetic", "kind_of_order_is_decided_in_this_method": true, "net_moment_μB_per_formula_unit": 0.99, "dimensions_of_bonding": 3, "is_polar": false, "nearest_neighbours_Å": {"Rh–O": 1.99, "Sc–O": 2.03}, "neighbours": {"Sc": "6 O at 2.03 to 2.27 Å [ScO₆ trigonal prism]", "Rh1": "6 O (2 at 2.03 and 4 at 2.05 Å) [RhO₆ octahedron, angles 84 to 96°]", "Rh2": "6 O (2 at 1.99, 2 at 2.02 and 2 at 2.03 Å) [RhO₆ octahedron, angles 81 to 95°]", "O1": "3 Rh (2 at 2.02 and 1 at 2.03 Å) and 1 Sc at 2.27 Å", "O2": "2 Rh at 1.99 Å and 1 Sc at 2.03 Å", "O3": "2 Rh at 2.03 and 2.05 Å and 2 Sc at 2.10 and 2.21 Å"}, "shortest_distances_of_other_pairs_Å": {"Rh–Rh": 2.86, "Sc–Rh": 3.21, "Sc–Sc": 3.49}, "lowest_mixture_of_other_formulas": [{"formula": "Rh2O3", "space_group": "Pbcn", "share_of_atoms": 0.385, "formation_energy_eV_per_atom": -0.894, "structure_is_from": "the Materials Project"}, {"formula": "Sc2O3", "space_group": "Ia-3", "share_of_atoms": 0.385, "formation_energy_eV_per_atom": -3.857, "structure_is_from": "the Materials Project"}, {"formula": "RhO2", "space_group": "P4_2/mnm", "share_of_atoms": 0.231, "formation_energy_eV_per_atom": -0.956, "structure_is_from": "the Materials Project"}], "energy_above_that_mixture_meV_per_atom": 73}, "structure": {"cell": {"a": 10.533, "b": 5.937, "c": 5.05, "beta": 109.85}, "sites": [["Sc", "4i", 0.2746, 0, 0.8426], ["Rh", "2a", 0, 0, 0], ["Rh", "4h", 0, 0.2593, 0.5], ["O", "4i", 0.1063, 0, 0.4199], ["O", "4i", 0.3892, 0, 0.5897], ["O", "8j", 0.1226, 0.2309, 0.9064]], "relaxed_in": "r²SCAN", "before_relaxation": {"source": "a calculated one from the Alexandria database", "space_group": "C2/m", "cell": {"a": 10.088, "b": 6.052, "c": 5.324, "beta": 102.46}, "sites": [["Sc", "4i", 0.2912, 0, 0.8993], ["Rh", "2a", 0, 0, 0], ["Rh", "4h", 0, 0.2542, 0.5], ["O", "4i", 0.0969, 0, 0.3752], ["O", "4i", 0.3921, 0, 0.6251], ["O", "8j", 0.1239, 0.2311, 0.8658]]}}, "notes_on_the_results": {"notes": ["Through its 6 O, Sc shares edges with 2 Sc and 3 Rh, and corners with 7 Rh. Through its 6 O, Rh1 shares edges with 2 Sc and 4 Rh, and corners with 6 Sc. Through its 6 O, Rh2 shares edges with 2 Sc and 4 Rh, and corners with 4 Sc."]}, "run_times": {"relaxation_and_ground_state": ["The learned potential PET-MAD, first guess at the structure, which DFT may not use (13 atoms): 12 s on 4 vCPUs (AMD EPYC).", "r²SCAN single point, 2 runs (13 atoms): 7 s (189 k-points, light settings) and 12 s (72 k-points, spin-polarised) on 4 vCPUs (AMD EPYC).", "r²SCAN single point, 19 runs (spin-polarised): from 4 s (13 atoms, 240 k-points, light settings) to 43 s (26 atoms, 112 k-points, light settings) on 16 vCPUs, summing to 5.1 min.", "r²SCAN relaxation, 2 runs (13 atoms, spin-polarised): 10 s (300 k-points, 2 steps) and 36 s (297 k-points, 15 steps) on 16 vCPUs (AMD EPYC).", "r²SCAN single point with band energies, 3 runs (13 atoms, 720 k-points, spin-polarised): from 18 s (bands at 34 k-points) to 37 s (bands at 397 k-points) on 16 vCPUs (AMD EPYC), summing to 81 s.", "Together these used 1.9 vCPU-hours."]}}